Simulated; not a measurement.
{"formula": "VMoPd4", "space_group": "Pmmm", "property": "orbital make-up of the electronic states", "method": {"name": "r²SCAN, with Löwdin's projections of the states", "program": "our DFT code", "known_error": "In our tests on 61 crystals, our DFT code and VASP agreed within 0.05 eV on a centre and 1 point on a share nine times in ten, but another choice of orbitals often changes a share by 10 to 60% of itself, and typically moves a centre by 0.1 eV, or by 0.3 for an early metal's d and 0.7 for a metal's p."}, "notes": ["Our DFT code projects the states on free atoms' orbitals, made orthogonal by Löwdin's method, and our own script averages over energy, so counts and shares are approximate.", "A shell's centre is the mean energy of the middle 80% of its filled states, over all its element's atoms, and its marks are the means around their 10% and 90% points. Its count includes its share of the bonds, so a formally empty shell has one too.", "Energies are from the Fermi level, and states are counted down to −12 eV, or −17 for V 3d and Mo 4d. A shell may have gaps between its marks, so its centre is a mean and needn't be a level. Weight in a distant band can pull a mark far out, and the centre too.", "Densities of states are of both spins, and are converged to about 5%, except beside narrow peaks and in dips. Those at the Fermi level are averaged over about 0.1 eV, so beside a steep edge they take in its tail.", "The rest of the states lies in shells that aren't named, such as most elements' outer s, or in no orbital, as between the atoms. Most metals' empty p shells aren't projected on, so their neighbours' counts and shares take in part of that weight.", "The remaining notes are on the crystal's structure and ground state.", "r²SCAN can give a metal moments that are too large, or that the real one lacks, and can choose the wrong order."], "values": {"filled_shells": {"V 3d": {"electrons_per_atom": 3.8, "centre_eV": -1.73, "lower_mark_eV": -4.6, "upper_mark_eV": -0.3}, "Mo 4d": {"electrons_per_atom": 5.1, "centre_eV": -2.73, "lower_mark_eV": -5.5, "upper_mark_eV": -0.5}, "Pd 4d": {"electrons_per_atom": 9.2, "centre_eV": -3.48, "lower_mark_eV": -5.3, "upper_mark_eV": -1.5}}, "states_at_the_fermi_level_per_eV_per_atom": 0.64, "mean_states_per_eV_per_atom_in_ranges_from_the_fermi_level": {"−1.5 to 0 eV": 0.93, "−0.3 to 0 eV": 0.69, "0 to 0.3 eV": 0.64, "0 to 1.5 eV": 0.82}, "shares_at_the_fermi_level_percent": {"Pd 4d": 32, "Mo 4d": 30, "V 3d": 25, "the rest": 13}, "states_at_the_fermi_level_per_eV_per_atom_of_its_element": {"V 3d": 0.97, "Mo 4d": 1.14, "Pd 4d": 0.31}}, "structure": {"cell": {"a": 2.745, "b": 3.883, "c": 8.223}, "sites": [["V", "1a", 0, 0, 0], ["Mo", "1h", 0.5, 0.5, 0.5], ["Pd", "2q", 0, 0, 0.334], ["Pd", "2t", 0.5, 0.5, 0.1636]], "relaxed_in": "r²SCAN", "starting_structure": "a calculated one from the Open Quantum Materials Database"}, "ground_state": {"method": "r²SCAN", "program": "our DFT code", "energy_above_hull_meV_per_atom": 10, "magnetic_order": "antiferromagnetic"}, "notes_on_the_results": {"notes": ["Within 1.5 eV of the Fermi level the density of states, per eV and atom and averaged over about 0.1 eV, is highest (1.58) at the lower end of that range. Within 1.5 eV of the Fermi level it is lowest (0.63) at +0.25 eV."]}, "run_times": {"this_property": ["Our DFT code, r²SCAN single point with density of states (24 atoms, 8×8×8 k-mesh, 15×15×15 k-mesh for the density of states, spin-polarised): 5.0 min on 16 vCPUs (AMD EPYC)."]}}